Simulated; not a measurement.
{"formula": "IrPd2Pt9", "space_group": "P4/mmm", "property": "Mössbauer parameters", "of": {"nucleus": "193Ir"}, "method": {"name": "r²SCAN", "program": "dft", "known_error": "These runs use's own PAW data, which differ from the ground state's."}, "notes": ["Spin–orbit coupling is left out, which can move the gradients at and beside Ir and Pt. In our tests it moved some heavy elements' by next to nothing, and Bi's in Bi₂Se₃ by over half."], "structure": {"cell": {"a": 3.927, "c": 11.758}, "sites": [["Ir", "1a", 0, 0, 0], ["Pd", "2g", 0, 0, 0.3302], ["Pt", "1c", 0.5, 0.5, 0], ["Pt", "2e", 0, 0.5, 0.5], ["Pt", "2h", 0.5, 0.5, 0.3341], ["Pt", "4i", 0, 0.5, 0.1641]], "relaxed_in": "r²SCAN", "starting_structure": "a calculated one from the Alexandria database"}, "values": {"sites": {"Ir": {"isomer_shift_mm_per_s": -0.67, "quadrupole_splitting_mm_per_s": 0.35, "Vzz_1e21_V_per_m2": 2.25, "asymmetry": 0, "Vzz_axis": "along c"}}}, "ground_state": {"method": "r²SCAN", "program": "dft", "energy_above_hull_meV_per_atom": 28, "magnetic_order": "none"}, "notes_on_the_results": {"notes": ["The parameters are for atoms at rest. Velocities are for the γ ray of 73 keV. The splitting has the sign of eQVzz, for the ground level's tabulated quadrupole moment Q of +751 mb (Stone, IAEA, INDC(NDS)-0833, 2021).", "At Ir, a coarser mesh of k-points changes the quadrupole splitting by 0.06 mm/s.", "By Löwdin's projections in the DFT code, Ir's d orbitals hold 7.89 electrons, and dxy + dx²−y² − (dxz + dyz)/2 − dz² is +0.05, with z along the axis of Vzz. These counts move charge from anions to cations, so they compare only between sites with like neighbours, and to about 0.03 electron. A positive imbalance makes Vzz more positive, but uneven p orbitals, which aren't counted, often outweigh it.", "The isomer shift is against Ir metal, from the density at the nucleus by a straight line that is fitted to the measured shifts of 7 sites. So few sites make the known error itself unsure, and five of them are complex ions, which we calculated in salts of our own choice."]}, "run_times": {"this_property": ["r²SCAN single point with electric field gradients (12 atoms, 1,014 k-points): 97 s on 4 vCPUs (Intel Xeon).", "r²SCAN single point with electric field gradients on a coarser k-mesh as a check (12 atoms, 486 k-points): 27 s on 4 vCPUs (Intel Xeon).", "r²SCAN single point (12 atoms, 486 k-points): 55 s on 4 vCPUs (Intel Xeon).", "Together these used 12 vCPU-minutes."]}}